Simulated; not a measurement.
{"formula": "Ho", "space_group": "P6_3/mmc", "property": "the elastic constants, and the bulk, shear and Young's moduli", "method": {"name": "small strains, starting from the crystal as relaxed in revPBE+D3", "program": "our DFT code", "run_in": "revPBE+D3", "as_run": ["Our DFT code strained the relaxed crystal, in revPBE+D3."], "in_general": "The cell is strained slightly along each independent direction, its atoms are relaxed, and the elastic constants are read from the stresses, in the ground state's own method and magnetic order. The moduli are Hill's means for a dense polycrystal at 0 K. They say how a perfect crystal gives at first, and nothing of when it yields or breaks. Our DFT code, VASP or ABINIT gives the forces and stresses, and our own scripts fit the constants to them. Outside our DFT code they also relax the atoms, and they correct VASP's stress for its cutoff.", "caveats": ["Our PAW files hold the 4f electrons of Ho in the core, as those of a trivalent ion, so its 4f moments and levels are left out unless a method treats that shell by name."]}, "notes": ["Our DFT code strained the relaxed crystal, in revPBE+D3."], "values": {"bulk_modulus_in_GPa": 43, "shear_modulus_in_GPa": 29, "Young's_modulus_in_GPa": 71}, "structure": {"cell": {"a": 3.548, "c": 5.516}, "sites": [["Ho", "2c", "1/3", "2/3", 0.25]], "relaxed_in": "revPBE+D3", "starting_structure": "a measured one from the Crystallography Open Database"}, "notes_on_the_results": {"notes": ["Elastic constants in GPa (atoms relaxed under strains of about 2%, x along a and y in the plane of a and b): C₁₁ = 78.3, C₁₂ = 21.0, C₁₃ = 23.8, C₃₃ = 91.6, C₄₄ = 28.6.", "A polycrystal, by Hill's mean: bulk modulus 42.6 GPa, shear modulus 29.1 GPa, Young's modulus 71.2 GPa, Poisson's ratio 0.22."]}, "run_times": {"this_calculation": ["Our DFT code, revPBE+D3 relaxation in a fixed cell for the elastic constants, 2 runs (2 atoms, 7,935 k-points, 1 step): 4 s each on 4 vCPUs (AMD EPYC).", "Our DFT code, revPBE+D3 relaxation in a fixed cell for the elastic constants, 2 runs (2 atoms, 7,935 k-points, 3 steps): 11 to 13 s each on 16 vCPUs (AMD EPYC).", "Together these used 6.9 vCPU-minutes."]}}